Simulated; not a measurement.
{"material": "amorphous Si₉₃Mg₇ oxide", "family": "silicate, aluminate and oxynitride glasses", "design": {"Al": 0, "Mg": 7, "Sr": 0, "La": 0, "Y": 0, "Sc": 0, "Ta": 0, "Ti": 0, "nitrogen": 0}, "nominal_atomic_percent": {"Si": 31.74, "Mg": 2.39, "O": 65.87}, "method": "A learned potential (a NEP fitted to r²SCAN) cooled 16 melts of about 400 atoms from 4158 K at 7 K/ps in LAMMPS. Anions were kept from pairing in the melts, and any percentage of N in the name is of the anions. The densities and neighbours are the potential's, at 300 K, over the 16 that stayed amorphous. The mean coordination counts the anions around a cation, which lie within 2.7 Å of Mg and 2.1 Å of Si. The neighbours are counted in the same way. The rest are means over small cells, which the potential quenched faster. r²SCAN in the DFT code relaxed the atoms without spin, in a cell whose volume the potential had set, and HSE06 was run on the result. A gap lies between a cell's highest filled and lowest empty levels at Γ, so tail and defect states count. The formation energy is from the elements' crystals and O₂ and N₂ molecules, with no correction. The quench is many orders of magnitude faster than any real melt's, and the glass has no hydrogen or pores, so a deposited film may be denser or lighter. This composition may crystallise or unmix when it is really melted.", "check_against_measurements": {"summary": "This method's density was compared with 56 measurements on bulk silicate, aluminate and oxynitride glasses, of which 23 were new after the potential's last refit. It was 4% low on average and 11% low at worst, in the only glass with Ta, and a change between two glasses was off by 3.7% (root mean square). Only one glass had Ti, and every one with nitrogen also had Mg, Sr, Sc, Y or La. The number density is the same quantity over the known mean mass, so it has the same errors. No deposited film was compared, and nor was any gap, formation energy or coordination number.", "properties": {"density": {"bar": "met", "least_change_taken_as_resolved": "8%"}, "number density": {"bar": "met", "least_change_taken_as_resolved": "8%"}}}, "density_g_per_cm3": {"mean": 2.209, "standard_error": 0.01}, "atoms_per_nm3": {"mean": 66.394, "standard_error": 0.287}, "mean_coordination": {"mean": 4.025, "standard_error": 0.004}, "formation_energy_ev_per_atom": {"mean": -2.902, "standard_error": 0.01}, "r2scan_gap_ev": {"mean": 4.931, "standard_error": 0.107}, "hse06_gap_ev": {"mean": 6.028, "standard_error": 0.108}, "each_glass_density_g_per_cm3": [2.285, 2.18, 2.18, 2.217, 2.192, 2.18, 2.187, 2.21, 2.152, 2.228, 2.235, 2.218, 2.217, 2.156, 2.283, 2.218], "neighbours": {"Mg": {"O": {"number": 4.333, "distance_angstrom": 2.074}}, "Si": {"O": {"number": 4.002, "distance_angstrom": 1.625}}}, "small_cells": {"asked": 6, "relaxed": 6, "with_hse06": 6, "whose_relaxation_ended_early": 0, "with_crystalline_order": 0}, "run_times": ["a learned potential's quench at 7 K/ps in LAMMPS, 4 melts to a run, 4 runs (399 to 401 atoms): 3,628 to 5,096 s each on 4 vCPUs (AMD EPYC).", "a learned potential's quench of 6 small cells in LAMMPS (79 atoms): 237 s on 4 vCPUs (AMD EPYC).", "r²SCAN relaxation, 6 runs (79 atoms): 30 to 71 s each on 16 vCPUs (AMD EPYC, Intel Xeon).", "r²SCAN single point, 6 runs (79 atoms): 7 to 15 s each on 16 vCPUs (Intel Xeon).", "HSE06 single point, 6 runs (79 atoms): 19 to 40 s each on 16 vCPUs (Intel Xeon)."]}